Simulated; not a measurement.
{"series": "Impurities in place of O at interface 2, in a stack of orthorhombic Hf₀.₅Zr₀.₅O₂ between W(001) electrodes with 6.0 more O per nm², by the element", "what_changes": "the element", "about": "These values are gathered from the members' own records, and the series may have further members that aren't given here. A pair of members is compared in the methods that have both. The methods disagree on it if two put it in opposite orders, each by more than any stated margin, and it's otherwise too close to tell if one is within that margin. Signs are counted likewise. A percentage is null where the mean size is within the margin. Agreement between methods doesn't show that they're right.", "quantities": [{"quantity": "the formation energy at the electrode's Fermi level, with atoms from their elements, in eV", "methods_and_checks": ["Plane-wave PAW DFT, with waves that fade out about a cutoff of 510 eV and end at 561, a shifted 2×2×1 k-mesh and 0.2 eV of Gaussian smearing, extrapolated to none. The meta-GGA r²SCAN relaxed all the atoms, and so did the screened hybrid HSE06 for a defect that was put over 3.5 Å into the oxide. The other values, with the meta-GGA LAK's and the GGA PBEsol's, are single points on r²SCAN's structures. Each functional's last run had a search for lower electronic states, and a free spin unless a note says otherwise. A hybrid gives the oxide the widest gap of these, and is the least suited to the metal. Against 10 measured barriers for electrons, in stacks with stoichiometric interfaces, HSE06 was 1.34 eV off on average (42% of their size), mostly too low. That failed our check, as it did no better between like cases than predicting no change. Against 8 measured barriers for electrons, in stacks with oxidised interfaces, HSE06 was 0.80 eV off on average (25% of their size), mostly too low. That failed our check, as it did no better between like cases than predicting no change. A defect's shift of the barrier had the measured sign in 9 of 9 cases in HSE06, as a median over sites, though 7 of those medians were under 0.1 eV. No formation energy or size of a shift was checked. The cell is neutral, so any charge on the defect comes from the electrodes, whose Fermi level sets it. Every value is for this cell's 7.5 × 10¹³ defects per cm², with no correction to a lone defect. Inside the oxide that density favours smaller charges, lowers a positive defect's levels and raises a negative one's. No value has vibrations or temperature. The site lies 1.4 Å from the electrode's outer plane at interface 2, where O250 had two W and one Hf."], "members": [{"member": "F", "HSE06": -0.24, "LAK": -0.24, "r²SCAN": -0.21, "PBEsol": -0.05}, {"member": "N", "HSE06": 2.85, "LAK": 2.95, "r²SCAN": 2.85, "PBEsol": 2.67}], "agreement": {"margin": 0.05, "all methods": {"on_each_member's_sign": {"agree": 1, "disagree": 0, "too_close_to_tell": 1}, "on_each_pair's_order": {"agree": 1, "disagree": 0}}, "LAK against HSE06": {"on_each_member's_sign": {"agree": 2, "disagree": 0}, "on_each_pair's_order": {"agree": 1, "disagree": 0}, "mean_difference": 0.05, "mean_absolute_difference_as_percent_of_the_mean_size": 3.2, "mean_absolute_difference_in_changes_between_members_as_percent_of_their_mean_size": 3.2}, "r²SCAN against HSE06": {"on_each_member's_sign": {"agree": 2, "disagree": 0}, "on_each_pair's_order": {"agree": 1, "disagree": 0}, "mean_difference": 0.015, "mean_absolute_difference_as_percent_of_the_mean_size": 1.0, "mean_absolute_difference_in_changes_between_members_as_percent_of_their_mean_size": 1.0}, "PBEsol against HSE06": {"on_each_member's_sign": {"agree": 1, "disagree": 0, "too_close_to_tell": 1}, "on_each_pair's_order": {"agree": 1, "disagree": 0}, "mean_difference": 0.005, "mean_absolute_difference_as_percent_of_the_mean_size": 12.0, "mean_absolute_difference_in_changes_between_members_as_percent_of_their_mean_size": 12.0}}}, {"quantity": "the shift of the electron barrier at the nearer interface, in eV", "methods_and_checks": ["Plane-wave PAW DFT, with waves that fade out about a cutoff of 510 eV and end at 561, a shifted 2×2×1 k-mesh and 0.2 eV of Gaussian smearing, extrapolated to none. The meta-GGA r²SCAN relaxed all the atoms, and so did the screened hybrid HSE06 for a defect that was put over 3.5 Å into the oxide. The other values, with the meta-GGA LAK's and the GGA PBEsol's, are single points on r²SCAN's structures. Each functional's last run had a search for lower electronic states, and a free spin unless a note says otherwise. A hybrid gives the oxide the widest gap of these, and is the least suited to the metal. Against 10 measured barriers for electrons, in stacks with stoichiometric interfaces, HSE06 was 1.34 eV off on average (42% of their size), mostly too low. That failed our check, as it did no better between like cases than predicting no change. Against 8 measured barriers for electrons, in stacks with oxidised interfaces, HSE06 was 0.80 eV off on average (25% of their size), mostly too low. That failed our check, as it did no better between like cases than predicting no change. A defect's shift of the barrier had the measured sign in 9 of 9 cases in HSE06, as a median over sites, though 7 of those medians were under 0.1 eV. No formation energy or size of a shift was checked. The cell is neutral, so any charge on the defect comes from the electrodes, whose Fermi level sets it. Every value is for this cell's 7.5 × 10¹³ defects per cm², with no correction to a lone defect. Inside the oxide that density favours smaller charges, lowers a positive defect's levels and raises a negative one's. No value has vibrations or temperature. The site lies 1.4 Å from the electrode's outer plane at interface 2, where O250 had two W and one Hf."], "members": [{"member": "F", "HSE06": -0.06, "LAK": -0.05, "r²SCAN": -0.04, "PBEsol": -0.03}, {"member": "N", "HSE06": 0.05, "LAK": 0.05, "r²SCAN": 0.05, "PBEsol": 0.04}], "agreement": {"margin": 0.02, "all methods": {"on_each_member's_sign": {"agree": 2, "disagree": 0}, "on_each_pair's_order": {"agree": 1, "disagree": 0}}, "LAK against HSE06": {"on_each_member's_sign": {"agree": 2, "disagree": 0}, "on_each_pair's_order": {"agree": 1, "disagree": 0}, "mean_difference": 0.005, "mean_absolute_difference_as_percent_of_the_mean_size": 9.1, "mean_absolute_difference_in_changes_between_members_as_percent_of_their_mean_size": 9.1}, "r²SCAN against HSE06": {"on_each_member's_sign": {"agree": 2, "disagree": 0}, "on_each_pair's_order": {"agree": 1, "disagree": 0}, "mean_difference": 0.01, "mean_absolute_difference_as_percent_of_the_mean_size": 18.2, "mean_absolute_difference_in_changes_between_members_as_percent_of_their_mean_size": 18.2}, "PBEsol against HSE06": {"on_each_member's_sign": {"agree": 2, "disagree": 0}, "on_each_pair's_order": {"agree": 1, "disagree": 0}, "mean_difference": 0.01, "mean_absolute_difference_as_percent_of_the_mean_size": 36.4, "mean_absolute_difference_in_changes_between_members_as_percent_of_their_mean_size": 36.4}}}]}